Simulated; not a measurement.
{"formula": "Zr3RhAu2Zn3", "space_group": "P-62m", "property": "orbital make-up of the electronic states", "method": {"name": "r²SCAN, with Löwdin's projections of the states", "program": "our DFT code", "known_error": "In our tests on 61 crystals, our DFT code and VASP agreed within 0.05 eV on a centre and 1 point on a share nine times in ten, but another choice of orbitals often changes a share by 10 to 60% of itself, and typically moves a centre by 0.1 eV, or by 0.3 for an early metal's d and 0.7 for a metal's p."}, "notes": ["Our DFT code projects the states on free atoms' orbitals, made orthogonal by Löwdin's method, and our own script averages over energy, so counts and shares are approximate.", "A shell's centre is the mean energy of the middle 80% of its filled states, over all its element's atoms, and its marks are the means around their 10% and 90% points. Its count includes its share of the bonds, so a formally empty shell has one too.", "In our tests against measurement (in arXiv:1505.05245 and arXiv:2007.11150), r²SCAN put the d states of Zn and Cd 1.6 to 3.2 eV too high.", "Energies are from the Fermi level, and states are counted down to −12 eV, or −17 for Zr 4d and Zn 3d. A shell may have gaps between its marks, so its centre is a mean and needn't be a level. Weight in a distant band can pull a mark far out, and the centre too.", "Densities of states are of both spins, and are converged to about 5%, except beside narrow peaks and in dips. Those at the Fermi level are averaged over about 0.1 eV, so beside a steep edge they take in its tail.", "The rest of the states lies in shells that aren't named, such as most elements' outer s, or in no orbital, as between the atoms. Most metals' empty p shells aren't projected on, so their neighbours' counts and shares take in part of that weight.", "These states are calculated without spin–orbit coupling, which would split Au 5d."], "structure": {"cell": {"a": 7.508, "c": 3.223}, "sites": [["Zr", "3f", 0.3661, 0, 0], ["Rh", "1a", 0, 0, 0], ["Au", "2d", "1/3", "2/3", 0.5], ["Zn", "3g", 0.7154, 0, 0.5]], "relaxed_in": "r²SCAN", "starting_structure": "a calculated one from the Open Quantum Materials Database"}, "values": {"filled_shells": {"Zr 4d": {"electrons_per_atom": 3.3, "centre_eV": -2.23, "lower_mark_eV": -6.2, "upper_mark_eV": -0.2}, "Rh 4d": {"electrons_per_atom": 8.5, "centre_eV": -2.66, "lower_mark_eV": -4.3, "upper_mark_eV": -1.5}, "Au 5d": {"electrons_per_atom": 9.5, "centre_eV": -5.54, "lower_mark_eV": -6.8, "upper_mark_eV": -4.3}, "Zn 3d": {"electrons_per_atom": 9.9, "centre_eV": -7.28, "lower_mark_eV": -7.5, "upper_mark_eV": -6.6}}, "states_at_the_fermi_level_per_eV_per_atom": 0.55, "mean_states_per_eV_per_atom_in_ranges_from_the_fermi_level": {"−1.5 to 0 eV": 0.59, "−0.3 to 0 eV": 0.81, "0 to 0.3 eV": 0.44, "0 to 1.5 eV": 0.5}, "shares_at_the_fermi_level_percent": {"Zr 4d": 65, "Rh 4d": 6, "Au 5d": 4, "Zn 3d": 1, "the rest": 25}, "states_at_the_fermi_level_per_eV_per_atom_of_its_element": {"Zr 4d": 1.07, "Rh 4d": 0.28, "Au 5d": 0.1, "Zn 3d": 0.011}}, "ground_state": {"method": "r²SCAN", "program": "our DFT code", "energy_above_hull_meV_per_atom": 47, "magnetic_order": "none"}, "notes_on_the_results": {"notes": ["Within 1.5 eV of the Fermi level the density of states, per eV and atom and averaged over about 0.1 eV, is highest (0.89) at +1.45 eV. Within 1.5 eV of the Fermi level it is lowest (0.041) at +1.10 eV."]}, "run_times": {"this_property": ["Our DFT code, r²SCAN single point with density of states (9 atoms, 396 k-points, 2,000-point k-mesh for the density of states): 69 s on 4 vCPUs (AMD EPYC)."]}}